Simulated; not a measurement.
{"formula": "Ra2MgP2", "space_group": "Cmc2_1", "property": "refractive index and optical absorption", "method": {"name": "r²SCAN+rVV10 by independent particles, moved to HSE06's gap, without excitons, local fields, phonons or spin–orbit coupling", "program": "dft", "known_error": "In our tests on 54 crystals with direct gaps over 1.2 eV, it missed the refractive index measured below the gap by 3% on average, while Abbe numbers were about a quarter too high, and absorption near the edge was often only half the measured."}, "notes": ["The onsets share the error of HSE06's gap. In our tests on 150 semiconductors to which it gave 1 to 4 eV, HSE06 missed the measured gap by 0.3 eV on average, and was up to about 1 eV too narrow in ionic ones.", "The remaining notes are on the crystal's structure and ground state.", "Nearly all the compounds of Ra from which the hull is built are copies of like elements' compounds, so a missing competing phase is likelier than usual.", "The gap in r²SCAN+rVV10 is typically 20 to 30% too narrow, by our tests."], "caution": "Some of these results are doubtful; see the notes after them.", "values": {"refractive_index_at_long_wavelengths": 2.79, "electronic_permittivity": 7.79, "refractive_index_at_589_nm": 3.35, "refractive_index_at_589_nm_by_polarisation": {"along a": 3.3, "along b": 3.26, "along c": 3.48}, "birefringence_at_long_wavelengths": 0.102, "birefringence_at_589_nm": 0.219, "abbe_number": null, "onset_of_direct_absorption_at_1_per_μm_eV": 1.7, "onset_above_band_gap_eV": 0.27, "onset_of_direct_absorption_at_10_per_μm_eV": 2.33, "direct_absorption_at_589_nm_per_μm": 5.0, "efficiency_of_an_ideal_solar_cell_0.5_μm_thick_by_direct_absorption_percent": 25.4}, "structure": {"cell": {"a": 4.544, "b": 17.261, "c": 8.276}, "sites": [["Ra", "4a", 0, 0.046, 0], ["Ra", "4a", 0, 0.2036, 0.3277], ["Mg", "4a", 0, 0.4081, 0.1381], ["P", "4a", 0, 0.1648, 0.7036], ["P", "4a", 0, 0.4464, 0.8093]], "relaxed_in": "r²SCAN+rVV10", "starting_structure": "a guess, made by putting other elements into another crystal's structure, with its cell estimated from like compounds, by learned potentials and a fit to DFT's volumes"}, "ground_state": {"method": "r²SCAN+rVV10", "program": "dft", "energy_above_hull_meV_per_atom": 17, "magnetic_order": "none"}, "notes_on_the_results": {"notes": ["Every transition is moved up by 0.29 eV, which makes the least direct gap 1.43 eV, as in HSE06. That is also its band gap.", "The transition across r²SCAN+rVV10's least direct gap, at Γ, is weak: its Kane energy 2|p|²/m is 0.82 eV, as a mean over polarisations (2.5 along a, 0.00 along b and 0.00 along c). The first transition at that point whose mean Kane energy is 1 eV or more lies 0.21 eV higher.", "Some polarisation reaches 1 per μm at 1.59 eV, and at 1.74 eV all of them do, a spread of 0.16 eV. By axis, it is first reached at 1.59 eV along a, 1.74 eV along b and 1.67 eV along c.", "Up to 8 eV, the mean ε₂, smoothed by 0.1 eV, has a peak of 11 at 4.7 eV.", "Light of 589 nm lies above the direct gap, so the index there is the real part of a complex one, which we haven't tested and which can change fast with the wavelength. The mean index rises by 0.4150 from 656 to 486 nm, for an Abbe number of 5.7, which doesn't count, since the crystal absorbs at or near those wavelengths.", "Sunlight (AM1.5G) offers 31.8 mA/cm² above the band gap of 1.43 eV, of which a film 500 nm thick on a mirror, with no reflection at its front, absorbs 24.6. With only the radiative loss of a perfect absorber with that gap, a film's efficiency would be 25.4%."]}, "run_times": {"this_property": ["HSE06 single point with band energies (10 atoms, 48 k-points, bands at 2 k-points): 40 s on 32 vCPUs (Intel Xeon).", "r²SCAN+rVV10 single point with independent-particle optics, 2 runs (10 atoms, 48 k-points): 92 s (1 k-point for the optics, 37 empty bands) and 12 min (77 empty bands, k·p interpolation between the k-points) on 4 vCPUs (Intel Xeon).", "Together these used 74 vCPU-minutes."]}}